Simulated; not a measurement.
{"formula": "CdTeO4", "space_group": "P2/c", "property": "orbital make-up of the electronic states", "method": {"name": "r²SCAN, with Löwdin's projections of the states", "program": "our DFT code", "known_error": "In our tests on 61 crystals, our DFT code and VASP agreed within 0.05 eV on a centre and 1 point on a share nine times in ten, but another choice of orbitals often changes a share by 10 to 60% of itself, and typically moves a centre by 0.1 eV, or by 0.3 for an early metal's d and 0.7 for a metal's p."}, "notes": ["Our DFT code projects the states on free atoms' orbitals, made orthogonal by Löwdin's method, and our own script averages over energy, so counts and shares are approximate.", "A shell's centre is the mean energy of the middle 80% of its filled states, over all its element's atoms, and its marks are the means around their 10% and 90% points. Its count includes its share of the bonds, so a formally empty shell has one too.", "What a shell has below the lowest energy that is counted, as in the 2s bands of N, O and F, is left out, so its count can be short.", "In our tests against measurement (in arXiv:1505.05245 and arXiv:2007.11150), r²SCAN put the d states of Zn and Cd 1.6 to 3.2 eV too high.", "Energies are from the valence-band top, and states are counted down to −12 eV, or −17 for Cd 4d and Te 5s. A shell may have gaps between its marks, so its centre is a mean and needn't be a level. Weight in a distant band can pull a mark far out, and the centre too.", "The shares of the highest filled and the lowest empty state are means over any states that are degenerate with them. Those within 0.3 eV can differ, since a flatter band nearby can outweigh that state.", "These states are calculated without spin–orbit coupling, which would split Te 5p.", "The remaining notes are on the crystal's structure and ground state.", "The gap of an oxide of Zn, Cd, In or tetravalent Sn in r²SCAN is often half the real one."], "caution": "Some of these results are doubtful; see the notes after them.", "values": {"filled_shells": {"Cd 4d": {"electrons_per_atom": 9.9, "centre_eV": -5.98, "lower_mark_eV": -6.8, "upper_mark_eV": -4.0}, "Te 5s": {"electrons_per_atom": 0.7, "centre_eV": -9.93, "lower_mark_eV": -11.1, "upper_mark_eV": -7.2}, "Te 5p": {"electrons_per_atom": 1.3, "centre_eV": -5.57, "lower_mark_eV": -7.3, "upper_mark_eV": -2.8}, "O 2p": {"electrons_per_atom": 5.1, "centre_eV": -2.62, "lower_mark_eV": -6.6, "upper_mark_eV": -0.6}}, "shares_within_0.3_eV_of_the_valence_band_top_percent": {"O 2p": 88, "Cd 4d": 9, "the rest": 2}, "shares_within_0.3_eV_of_the_conduction_band_bottom_percent": {"Te 5s": 26, "O 2p": 26, "the rest": 47}, "shares_of_the_highest_filled_state_percent": {"O 2p": 87, "Cd 4d": 10, "the rest": 2}, "shares_of_the_lowest_empty_state_percent": {"Te 5s": 26, "O 2p": 21, "the rest": 52}}, "structure": {"cell": {"a": 5.055, "b": 5.862, "c": 5.186, "beta": 94.43}, "sites": [["Cd", "2e", 0, 0.1726, 0.25], ["Te", "2f", 0.5, 0.6577, 0.25], ["O", "4g", 0.2537, 0.1349, 0.612], ["O", "4g", 0.2969, 0.4044, 0.0555]], "relaxed_in": "r²SCAN", "starting_structure": "a calculated one, made by putting other elements into a structure from the Materials Project or the Crystallography Open Database and relaxing it with the learned potential PET-OMat"}, "ground_state": {"method": "r²SCAN", "program": "our DFT code", "energy_above_hull_meV_per_atom": 12, "magnetic_order": "none"}, "notes_on_the_results": {"notes": ["The rest of the states lies in shells that aren't named, such as most elements' outer s, or in no orbital, as between the atoms. At the conduction-band bottom it is so large that the named shells are a poor description. Most metals' empty p shells aren't projected on, so their neighbours' counts and shares take in part of that weight.", "The remaining notes are on the crystal's structure and ground state.", "The crystal lies 12 meV per atom above another structure of this formula, one built by analogy with a form of CaTeO₄, in space group Pbcn."]}, "run_times": {"this_property": ["Our DFT code, r²SCAN single point with density of states (12 atoms, 5×5×5 k-mesh, 1,210-point k-mesh for the density of states): 31 s on 16 vCPUs (Intel Xeon)."]}}